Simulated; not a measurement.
{"material": "amorphous SiO₂/largely crystalline HfO₂ with an oxide layer of 50% Ca and 50% Po", "family": "dipole layers between amorphous silica and largely crystalline hafnia", "design": {"dopant": "Ca", "codopant": "Po", "share": 50}, "added_cations_1e14_per_cm2": {"Ca": 3.63, "Po": 3.63}, "method": "Learned potentials made this structure. NEP89 quenched the two films, and PET-MAD relaxed them, and then, with every mass set to 25 u, melted the middle of the stack at 5000 K, held it at 3200 K for 4.5 ps, cooled it to 1400 K in 9 ps and then to 100 K, and relaxed it. r²SCAN at 500 eV (PAW, Γ point, dipole correction) then relaxed it for up to 12 steps, towards 0.12 eV/Å. Atoms tagged 0 stayed where the potentials put them, and those tagged 2 moved as one body. The undoped stacks' and crystalline oxides' values were calculated beforehand in the DFT code, with the same PAW files. A threshold shift is the vacuum step of a blank, which is the same stack with a layer of HfO₂, less this stack's.", "check_against_measurements": "This method missed its check: for six elements, differences between mean shifts were 0.32 V off, where 0.25 was allowed and predicting no change gives 0.44. That supports a large change's direction, and not its size. The other quantities are unchecked. No measured shift was compared for Ca. No measured shift was compared for Po.", "limits": "There is no silicon channel, gate metal or fixed charge, and the layer was put at the interface by hand. The potentials have no explicit long-range electrostatics. PET-MAD's energies favour large dipoles more than r²SCAN's do, so it probably exaggerates differences between layers. The slab's free faces can set its gap. The melt's height is fixed by an assumed volume for each oxide, which the added thickness mostly repeats.", "note": "This is one small glass. Its step scatters from glass to glass by 0.6 to 1.2 V, depending on the layer, so only the mean of many is a prediction. A state's shares are as the DFT code divides it among the atoms, and another division would give other shares.", "zero_of_the_shifts": "The blank only adds HfO₂ to HfO₂, which should shift nothing, yet its vacuum step lies 0.26 ± 0.05 V from that of the stack with no layer, for an unknown cause. So the zero of these shifts is unsure by about that much, and those from the blank were mostly more negative than the measured ones.", "threshold_shift_of_all_cells_V": {"mean": -0.968, "standard_error": 0.074, "cells": 127, "mean_from_the_stack_with_no_layer": -0.707}, "r2SCAN": {"vacuum_step_hafnia_less_silica_eV": 0.021, "slab_gap_eV": 2.291, "highest_filled_state_shares": {"O": 0.94, "Si": 0.0, "Hf": 0.05, "Po": 0.0, "Ca": 0.01}, "lowest_empty_state_shares": {"O": 0.5, "Si": 0.03, "Hf": 0.02, "Po": 0.45, "Ca": 0.01}, "threshold_shift_V": -1.696, "largest_force_left_eV_per_angstrom": 0.081, "dopants": {"Ca": {"effective_coordination_number": 4.21, "oxygen_bond_angstrom": 2.344, "share_of_its_oxygens_on_Si": 0.59, "share_of_its_oxygens_on_Hf": 0.53}, "Po": {"effective_coordination_number": 3.67, "oxygen_bond_angstrom": 2.09, "share_of_its_oxygens_on_Si": 0.56, "share_of_its_oxygens_on_Hf": 0.5}}, "Si_O_Si_bridges": 40, "oxygens_on_one_Si": 16, "O_O_bonds": 0}, "structure_from_the_learned_potentials": {"cell_angstrom": [10.5, 10.5, 29.0], "elements": "O O O Si O O O Si Si Si O O O O Si O O O O O O O O O O Si Si O O O Si Si O Si O O Si O O O Si Si Si O Si O O Si O O O O O O O O Si O Si O O Si Si O Si O Si Si O Si O O O Hf O O Hf O O Hf O O O Hf O O Hf Hf Hf O O Hf Hf O O O Hf Hf O O O O O O O Hf O Hf Hf Hf O O O O O O O Hf O O Hf O O Hf O Hf O O O Hf Hf O Hf O O O O O O O O Hf Hf O O O O O O O O O Po Po O Po Ca Ca O O Ca Po O Ca", "tags": "10011101101011011000001010011010111000100000101001110010001011000011011122122111111212222111221121222212211112121222111122112111111121211222212111111111111111111111", "positions_angstrom": [[8.247, 7.937, 11.138], [8.244, 7.063, 5.049], [1.873, 1.411, 6.868], [2.42, 7.039, 11.45], [2.225, 6.013, 12.714], [2.332, 6.211, 10.062], [1.326, 9.439, 7.137], [7.59, 6.44, 10.83], [4.719, 9.638, 17.417], [7.905, 9.722, 8.344], [3.556, 2.275, 12.412], [9.821, 8.393, 6.327], [8.256, 5.444, 11.914], [0.682, 3.984, 17.717], [4.308, 3.884, 6.257], [2.797, 9.779, 13.094], [4.057, 3.925, 10.431], [9.495, 9.501, 8.674], [7.973, 9.884, 5.134], [5.726, 4.216, 5.534], [7.394, 2.097, 5.401], [3.8, 10.243, 7.362], [4.706, 8.226, 18.242], [7.485, 3.846, 7.451], [7.593, 5.937, 9.302], [7.238, 3.66, 5.838], [0.405, 1.994, 6.618], [8.488, 0.062, 11.651], [5.604, 4.187, 12.56], [1.698, 5.361, 7.604], [5.352, 7.563, 12.163], [2.68, 9.256, 7.985], [10.131, 2.079, 10.593], [1.3, 9.356, 12.722], [4.804, 0.495, 18.252], [7.784, 0.582, 7.464], [1.443, 4.853, 6.074], [3.001, 4.612, 5.563], [2.793, 4.64, 14.726], [8.394, 4.509, 5.059], [8.338, 4.94, 8.308], [3.43, 1.327, 7.258], [1.965, 6.646, 8.543], [0.536, 7.417, 8.6], [7.47, 9.394, 11.17], [4.382, 4.26, 7.861], [9.51, 4.236, 9.27], [0.031, 8.687, 7.73], [7.431, 8.528, 7.306], [2.561, 9.681, 9.524], [5.446, 7.135, 13.678], [6.058, 9.131, 12.002], [0.649, 3.451, 5.981], [0.347, 5.81, 5.27], [6.995, 9.76, 9.664], [4.195, 2.248, 6.17], [9.213, 5.822, 5.585], [9.158, 5.789, 7.212], [4.717, 3.114, 11.676], [9.852, 1.128, 5.737], [8.134, 0.371, 15.182], [9.832, 1.013, 11.799], [8.248, 0.815, 5.91], [3.086, 7.684, 7.925], [8.273, 8.459, 5.89], [10.147, 2.132, 8.013], [2.173, 6.12, 14.364], [3.406, 3.466, 9.04], [3.798, 1.894, 8.73], [0.077, 2.993, 9.312], [1.716, 3.351, 9.288], [6.016, 6.612, 11.068], [9.093, 0.993, 21.675], [5.169, 9.83, 22.376], [6.885, 3.958, 19.055], [3.895, 2.687, 23.574], [5.368, 6.15, 22.063], [1.643, 2.374, 20.374], [9.419, 7.843, 21.121], [4.811, 4.398, 18.798], [3.443, 9.704, 16.406], [1.242, 8.117, 11.637], [9.493, 2.336, 19.214], [2.789, 7.712, 23.32], [10.45, 1.274, 16.406], [1.001, 4.363, 21.88], [5.262, 2.617, 22.033], [7.722, 0.95, 23.211], [0.331, 6.359, 21.863], [8.219, 8.138, 14.891], [10.315, 9.68, 19.644], [10.034, 0.667, 18.312], [2.548, 4.366, 23.183], [3.35, 9.667, 23.768], [8.873, 3.781, 21.347], [8.608, 3.445, 16.621], [10.43, 2.561, 22.14], [3.189, 1.158, 19.555], [5.968, 8.098, 22.865], [6.817, 5.938, 23.561], [3.755, 4.27, 21.538], [6.283, 4.336, 21.656], [4.857, 2.475, 19.945], [8.683, 9.471, 23.174], [1.094, 8.308, 22.41], [1.708, 2.422, 16.801], [8.12, 0.356, 17.901], [6.434, 7.784, 19.467], [8.776, 4.162, 19.219], [7.944, 7.572, 22.735], [8.018, 8.139, 18.36], [9.091, 2.62, 23.693], [5.983, 9.336, 20.469], [1.418, 2.696, 23.745], [1.519, 6.121, 23.624], [1.073, 0.704, 22.205], [2.957, 5.506, 19.054], [9.01, 2.066, 15.153], [5.955, 9.41, 16.369], [2.593, 1.903, 15.032], [10.18, 9.8, 21.612], [3.822, 7.74, 21.662], [1.284, 7.269, 20.199], [7.992, 9.397, 16.498], [6.106, 0.007, 23.951], [10.103, 7.592, 18.916], [7.194, 6.796, 21.051], [1.679, 0.857, 18.065], [8.563, 5.542, 14.809], [3.141, 7.662, 19.599], [1.601, 4.215, 19.552], [0.369, 3.387, 15.132], [7.855, 4.264, 23.058], [0.587, 6.192, 14.877], [6.386, 0.889, 21.647], [5.062, 6.29, 19.884], [9.266, 5.943, 17.832], [6.616, 2.702, 23.541], [9.247, 5.996, 23.071], [3.772, 0.891, 21.697], [3.974, 5.978, 23.582], [9.863, 4.9, 16.269], [2.648, 1.086, 23.344], [2.941, 9.64, 19.75], [7.389, 3.124, 14.188], [1.576, 7.674, 17.814], [0.326, 8.865, 13.939], [10.329, 5.423, 19.946], [3.067, 3.034, 18.222], [10.021, 9.021, 17.146], [2.849, 7.412, 15.025], [0.656, 0.133, 11.934], [9.372, 7.082, 13.706], [7.508, 3.309, 12.214], [3.85, 7.803, 11.583], [1.477, 8.881, 16.195], [6.138, 5.118, 15.039], [4.502, 9.057, 14.513], [5.872, 2.032, 11.277], [5.219, 4.819, 16.997], [6.693, 1.289, 19.336], [1.883, 3.078, 13.611], [9.604, 1.959, 13.096], [3.771, 0.036, 11.053]]}, "structure_after_r2SCAN": {"cell_angstrom": [10.5, 10.5, 29.0], "elements": "O O O Si O O O Si Si Si O O O O Si O O O O O O O O O O Si Si O O O Si Si O Si O O Si O O O Si Si Si O Si O O Si O O O O O O O O Si O Si O O Si Si O Si O Si Si O Si O O O Hf O O Hf O O Hf O O O Hf O O Hf Hf Hf O O Hf Hf O O O Hf Hf O O O O O O O Hf O Hf Hf Hf O O O O O O O Hf O O Hf O O Hf O Hf O O O Hf Hf O Hf O O O O O O O O Hf Hf O O O O O O O O O Po Po O Po Ca Ca O O Ca Po O Ca", "tags": "10011101101011011000001010011010111000100000101001110010001011000011011122122111111212222111221121222212211112121222111122112111111121211222212111111111111111111111", "positions_angstrom": [[8.202, 7.922, 11.13], [8.244, 7.063, 5.049], [1.873, 1.411, 6.868], [2.34, 7.136, 11.462], [2.08, 6.151, 12.742], [2.279, 6.262, 10.091], [1.326, 9.439, 7.137], [7.522, 6.432, 10.829], [4.631, 9.588, 17.48], [7.905, 9.722, 8.344], [3.397, 2.321, 12.36], [9.821, 8.393, 6.327], [8.148, 5.428, 11.92], [0.584, 3.94, 17.724], [4.308, 3.884, 6.257], [2.761, 9.808, 13.155], [4.054, 3.942, 10.413], [9.495, 9.501, 8.674], [7.973, 9.884, 5.134], [5.726, 4.216, 5.534], [7.394, 2.097, 5.401], [3.8, 10.243, 7.362], [4.59, 8.162, 18.271], [7.485, 3.846, 7.451], [7.57, 5.92, 9.302], [7.238, 3.66, 5.838], [0.405, 1.994, 6.618], [8.475, 0.054, 11.624], [5.469, 4.216, 12.606], [1.698, 5.361, 7.604], [5.296, 7.591, 12.15], [2.68, 9.256, 7.985], [10.132, 2.086, 10.608], [1.253, 9.401, 12.806], [4.723, 0.436, 18.324], [7.784, 0.582, 7.464], [1.443, 4.853, 6.074], [3.001, 4.612, 5.563], [2.709, 4.707, 14.691], [8.394, 4.509, 5.059], [8.338, 4.94, 8.308], [3.43, 1.327, 7.258], [1.965, 6.646, 8.543], [0.536, 7.417, 8.6], [7.448, 9.388, 11.163], [4.382, 4.26, 7.861], [9.512, 4.237, 9.264], [0.031, 8.687, 7.73], [7.431, 8.528, 7.306], [2.548, 9.702, 9.514], [5.385, 7.15, 13.659], [6.034, 9.141, 11.984], [0.649, 3.451, 5.981], [0.347, 5.81, 5.27], [6.989, 9.763, 9.654], [4.195, 2.248, 6.17], [9.213, 5.822, 5.585], [9.158, 5.789, 7.212], [4.62, 3.13, 11.71], [9.852, 1.128, 5.737], [8.002, 0.353, 15.214], [9.768, 1.062, 11.835], [8.248, 0.815, 5.91], [3.086, 7.684, 7.925], [8.273, 8.459, 5.89], [10.147, 2.132, 8.013], [2.07, 6.196, 14.401], [3.404, 3.463, 9.037], [3.798, 1.894, 8.73], [0.072, 2.99, 9.317], [1.71, 3.357, 9.276], [5.947, 6.647, 11.033], [8.922, 0.922, 21.723], [4.998, 9.758, 22.424], [6.737, 3.932, 19.092], [3.724, 2.616, 23.622], [5.198, 6.079, 22.111], [1.477, 2.281, 20.354], [9.263, 7.783, 21.137], [4.662, 4.331, 18.856], [3.375, 9.714, 16.449], [1.199, 8.263, 11.606], [9.36, 2.314, 19.235], [2.618, 7.641, 23.368], [10.322, 1.286, 16.434], [0.83, 4.292, 21.928], [5.092, 2.546, 22.081], [7.552, 0.879, 23.26], [0.16, 6.288, 21.911], [8.192, 8.12, 14.941], [10.173, 9.651, 19.684], [9.918, 0.639, 18.354], [2.378, 4.294, 23.231], [3.179, 9.596, 23.816], [8.71, 3.716, 21.384], [8.481, 3.444, 16.626], [10.259, 2.49, 22.188], [3.069, 1.077, 19.609], [5.797, 8.027, 22.913], [6.646, 5.866, 23.609], [3.584, 4.199, 21.586], [6.112, 4.264, 21.704], [4.721, 2.41, 19.988], [8.512, 9.4, 23.222], [0.923, 8.236, 22.458], [1.609, 2.384, 16.849], [8.004, 0.345, 17.929], [6.31, 7.702, 19.508], [8.615, 4.123, 19.32], [7.773, 7.5, 22.783], [7.892, 8.108, 18.386], [8.92, 2.549, 23.741], [5.867, 9.234, 20.519], [1.247, 2.624, 23.794], [1.348, 6.05, 23.672], [0.902, 0.633, 22.253], [2.799, 5.433, 19.075], [8.872, 2.044, 15.193], [5.861, 9.353, 16.416], [2.548, 1.958, 15.065], [10.009, 9.729, 21.66], [3.651, 7.669, 21.71], [1.148, 7.22, 20.241], [7.892, 9.368, 16.568], [5.935, -0.064, 23.999], [9.989, 7.573, 18.987], [7.043, 6.707, 21.088], [1.57, 0.74, 18.028], [8.483, 5.5, 14.798], [3.013, 7.589, 19.647], [1.452, 4.161, 19.622], [0.261, 3.378, 15.116], [7.684, 4.192, 23.107], [0.492, 6.198, 14.938], [6.215, 0.817, 21.695], [4.901, 6.231, 19.92], [9.175, 5.935, 17.855], [6.445, 2.631, 23.59], [9.076, 5.925, 23.119], [3.601, 0.819, 21.746], [3.803, 5.907, 23.63], [9.762, 4.875, 16.329], [2.477, 1.015, 23.392], [2.827, 9.577, 19.758], [7.209, 3.085, 14.235], [1.473, 7.685, 17.856], [0.317, 8.827, 14.0], [10.193, 5.371, 19.986], [2.949, 2.951, 18.255], [9.917, 9.054, 17.181], [2.741, 7.466, 15.089], [0.609, 0.248, 12.13], [9.309, 7.047, 13.781], [7.364, 3.323, 12.296], [3.794, 7.86, 11.582], [1.406, 8.971, 16.327], [6.04, 5.066, 15.156], [4.43, 9.025, 14.584], [5.79, 2.038, 11.364], [5.063, 4.772, 17.055], [6.58, 1.231, 19.42], [1.801, 3.13, 13.692], [9.403, 2.023, 13.083], [3.673, 0.077, 11.123]]}, "run_times": ["melt and quench of 2 cells with the learned potential PET-MAD, 64 runs (164 atoms): 1,978 to 8,835 s each on 4 vCPUs (AMD EPYC, Intel Xeon).", "r²SCAN relaxation, 127 runs (164 atoms): 495 to 2,556 s each on 16 vCPUs (AMD EPYC, Intel Xeon).", "HSE06 single point, 4 runs (164 atoms): 1,406 to 2,789 s each on 16 vCPUs (Intel Xeon)."]}